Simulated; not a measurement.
{"formula": "Rh4GaSi3", "space_group": "R3", "property": "electric field gradients and quadrupole couplings", "method": {"name": "r²SCAN", "program": "dft", "known_error": "In our tests on 74 crystals, 83 quadrupole couplings of various elements lay typically 10% from the measured ones, and within 25% four times in five, though small ones can be far off."}, "notes": ["The gradients are for atoms at rest. Vzz is the tensor's principal value of largest size. A coupling is the size of eQVzz/h, for the isotope's tabulated quadrupole moment Q (Stone, IAEA, INDC(NDS)-0833, 2021). A site's number counts its element's sites in the structure's order."], "caution": "Some of these results are doubtful; see the notes after them.", "structure": {"cell": {"a": 6.651, "c": 8.276}, "sites": [["Rh", "3a", 0, 0, 0], ["Rh", "9b", 0.0158, 0.7556, 0.4687], ["Ga", "3a", 0, 0, 0.6952], ["Si", "9b", 0.1049, 0.3916, 0.9063]], "relaxed_in": "r²SCAN", "starting_structure": "a calculated one, made by putting other elements into a structure from the Materials Project or the Crystallography Open Database and relaxing it with the learned potential PET-OMat"}, "values": {"sites": {"Rh1": {"Vzz_1e21_V_per_m2": 4.59, "asymmetry": 0.0}, "Rh2": {"Vzz_1e21_V_per_m2": 5.05, "asymmetry": 0.58}, "Ga": {"Vzz_1e21_V_per_m2": -4.65, "asymmetry": 0.0, "Vzz_axis": "along c (towards a neighbouring Rh)", "isotope": "69Ga", "quadrupole_coupling_size_MHz": 19.2, "highest_NQR_line_MHz": 9.6}, "Si": {"Vzz_1e21_V_per_m2": -2.8, "asymmetry": 0.04}}}, "ground_state": {"method": "r²SCAN", "program": "dft", "energy_above_hull_meV_per_atom": 43, "magnetic_order": "none"}, "notes_on_the_results": {"notes": ["By Löwdin's projections, Ga's p orbital along the axis of Vzz holds 0.81 electrons, and the two across it 0.73 each on average. These counts move charge from anions to cations, so they compare only between sites with like neighbours, and to about 0.03 electron. In our tests an imbalance of under 0.2 electron followed the gradient poorly.", "At Rh1, Rh2 and Si, a coarser mesh of k-points may change the gradient by up to a quarter, or by 0.04 × 10²¹ V/m² where it is small."]}, "run_times": {"this_property": ["r²SCAN single point with electric field gradients, 2 runs (8 atoms): 20 s (2,000 k-points) and 33 s (4,000 k-points) on 16 vCPUs (AMD EPYC).", "r²SCAN single point (8 atoms, 864 k-points): 40 s on 4 vCPUs (AMD EPYC).", "Together these used 17 vCPU-minutes."]}}